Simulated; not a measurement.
{"formula": "CaMg14Sn", "space_group": "Amm2", "property": "Bader charges", "method": {"name": "r²SCAN, with Bader's analysis of an all-electron density by linearised augmented plane waves (LAPW), on the structure that was relaxed by PAW", "program": "The DFT code, after a first analysis in the DFT code", "known_error": "LAPW is used since a first analysis by PAW showed a very flat density between the atoms. There a small change of the density can create, remove or multiply the electrons outside the atoms, and the DFT code warns that even a small error or strain can change an atom's charge by over 1 e. We give no figure for LAPW's own error, and these values are for one functional, one volume and one k-mesh, and for its default basis. A larger basis can still change or remove a faint maximum."}, "notes": ["Sites are numbered by element in the order of the structure's list, and are given only where an element's atoms differ by 0.05 e or more.", "A Bader charge is not an oxidation state: in a salt it's usually smaller, and in an alloy it also counts how the atoms share the space.", "Our own script averages the atoms' charges, and gives any maximum of the density on a bond between two like atoms of a non-metal or metalloid to those atoms.", "Electrons between the atoms, as in an electride, count as an atom's unless the density has a maximum there.", "The values leave out spin–orbit coupling."], "caution": "The crystal's structure or ground state is in some doubt; see the notes after the results.", "values": {"mean_charges_e": {"Ca": 1.18, "Mg": 0.14, "Sn": -2.65}, "charges_of_unlike_sites_e": {"Mg1": -0.21, "Mg2": 0.2, "Mg3": 0.56, "Mg4": -0.1, "Mg5": 0.38, "Mg6": -0.02, "Mg7": 0.08}, "mean_basin_volumes_Å3": {"Ca": 15.3, "Mg": 21.8, "Sn": 51.5}, "electrons_outside_the_atoms_per_formula_unit": 0.45}, "structure": {"cell": {"a": 10.42, "b": 6.353, "c": 11.355}, "sites": [["Ca", "2a", 0, 0, 0], ["Mg", "2b", 0.5, 0, 0.0026], ["Mg", "2b", 0.5, 0, 0.5003], ["Mg", "4c", 0.2431, 0, 0.3385], ["Mg", "4c", 0.2587, 0, 0.836], ["Mg", "4d", 0, 0.2449, 0.7503], ["Mg", "4e", 0.5, 0.2467, 0.253], ["Mg", "8f", 0.2575, 0.2505, 0.0903], ["Sn", "2a", 0, 0, 0.5088]], "relaxed_in": "r²SCAN", "starting_structure": "a calculated one from the Alexandria database"}, "ground_state": {"method": "r²SCAN", "program": "dft", "energy_above_hull_meV_per_atom": 84, "magnetic_order": "none"}, "notes_on_the_results": {"notes": ["The density has maxima away from the nuclei, whose 0.45 electrons per formula unit belong to no atom.", "The cell's one such maximum is faint: on the way to a nearby nucleus the density falls by only 0.42%. The charges of a formula unit's atoms add up to the electrons outside the atoms, and so depend on it too.", "Without the faint maxima, the charge of one of Mg's sites would be about 0.23 e lower, by a rough estimate that shares each maximum equally among its nearest atoms.", "A run by PAW on the same build, with a cutoff of 700 eV, has 0.43 electrons per formula unit outside the atoms, and the same charges within 0.02 e.", "The remaining notes are on the crystal's structure and ground state.", "Learned potentials relaxed some other structures of this formula and put them higher, and DFT didn't calculate them, so one may still be lower."]}, "run_times": {"this_property": ["r²SCAN single point with Bader charges (16 atoms, 648 k-points): 55 s on 16 vCPUs (Intel Xeon).", "r²SCAN all-electron LAPW single point with Bader charges (16 atoms, 648 k-points): 8.7 min on 4 vCPUs (Intel Xeon).", "r²SCAN single point with Bader charges (16 atoms, 648 k-points, 700 eV cutoff): 1.9 min on 4 vCPUs (Intel Xeon).", "Together these used 57 vCPU-minutes."]}}